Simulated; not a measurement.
{"formula": "ScTaO4", "space_group": "P2/c", "property": "core-level shift in X-ray photoemission", "of": {"line": "O 1s", "reference": "IrO₂, in space group 136"}, "method": {"name": "r²SCAN without spin–orbit coupling, with a core electron taken out of one atom in a supercell of 48 atoms, and the valence electrons relaxed (ΔSCF). Our own script subtracts the reference crystal's result", "program": "VASP 6.6.1, with our DFT code and pydefect 0.10.1 for a charged supercell's images", "known_error": "In our tests on 16 lines of oxides with a gap, 11 shifts were 0.4 to 1.5 eV above the measured ones, by 1.1 on average, and the others, which were Ti's and those of the narrow-gap Bi₂O₂Se, were up to 0.8 below them."}, "notes": ["The hole leaves the supercell charged. The screening part includes a correction of +0.54 eV for its periodic images, with the electrons' permittivity of 4.5 to 4.9 that our DFT code gives in r²SCAN.", "Counted from the valence band's top, as the known error's measurements of such crystals are too, a shift tells as much of that top as of the atom's charge. Counted from the Fermi level, as most spectra are, the line would lie higher by up to that top's real distance from the conduction band. The top is r²SCAN's, whose error differs between kinds of state, so a small shift between two crystals with unlike tops may be the functional's.", "The sites of O are numbered as the structure lists them, and a value without a site is the mean over its atoms.", "A positive shift is a higher binding energy than the reference's. The initial-state part is from the level's depth in the ground state, and the screening part is positive where the hole is screened less well than in the reference. Satellites, vibrations and surfaces are left out.", "The level's depth is from the crystal's own cell, and the screening part from two runs of the supercell with the same settings, with the hole and without. There the hole's atom is a species of its own, and the others may have softer PAW files.", "The reference was calculated at its measured structure.", "The remaining notes are on the crystal's structure and ground state.", "In a wide-gap oxide of Ti, V, Nb, Ta, Mo or W, the gap in r²SCAN is typically 0 to 15% below the measured edge of absorption, by our tests."], "caution": "The crystal's structure or ground state is in some doubt; see the notes after the results.", "values": {"binding_energy_from_the_valence_band_top_eV": 527.75, "binding_energy_shift_eV": -2.25, "initial_state_part_eV": -3.79, "screening_part_eV": 1.54, "binding_energy_from_the_valence_band_top_by_site_eV": {"O1": 527.75, "O2": 527.75}, "binding_energy_shift_by_site_eV": {"O1": -2.25, "O2": -2.25}, "initial_state_part_by_site_eV": {"O1": -3.79, "O2": -3.79}, "screening_part_by_site_eV": {"O1": 1.54, "O2": 1.54}, "counted_from": "the valence band's top", "reference_counted_from": "the Fermi level"}, "structure": {"cell": {"a": 4.806, "b": 5.69, "c": 5.111, "beta": 91.41}, "sites": [["Sc", "2e", 0, 0.177, 0.25], ["Ta", "2f", 0.5, 0.6777, 0.25], ["O", "4g", 0.2358, 0.1159, 0.5944], ["O", "4g", 0.2824, 0.3932, 0.0646]], "relaxed_in": "r²SCAN", "starting_structure": "a calculated one from the Materials Project"}, "ground_state": {"method": "r²SCAN", "program": "our DFT code", "energy_above_hull_meV_per_atom": 0, "magnetic_order": "none"}, "notes_on_the_results": {"notes": ["The remaining notes are on the crystal's structure and ground state.", "Learned potentials relaxed some other structures of this formula and put them higher, and DFT didn't calculate them, so one may still be lower."]}, "run_times": {"this_property": ["Our DFT code, r²SCAN DFPT permittivity and Born charges with their ground state (12 atoms, 72 k-points, further k-points of its own for the field's response): 8 s on 16 vCPUs (AMD EPYC).", "pydefect, image-charge correction: 1 s on 4 vCPUs (AMD EPYC).", "Its runs, timed or not, include those on its reference."]}}